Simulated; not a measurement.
{"formula": "Cu2NiIrO6", "space_group": "P1", "property": "electric field gradients and quadrupole couplings", "method": {"name": "r²SCAN+U (U = 3 eV on Cu and 2.4 eV on Ni)", "program": "our DFT code", "known_error": "These runs use our DFT code's usual PAW data, as the ground state did."}, "notes": ["The gradients are for atoms at rest. Vzz is the tensor's principal value of largest size. A coupling is the size of eQVzz/h, for the isotope's tabulated quadrupole moment Q (Stone, IAEA, INDC(NDS)-0833, 2021). A site's number counts its element's sites in the structure's order.", "Spin–orbit coupling is left out, which can move the gradients at and beside Ir. In our tests it moved some heavy elements' by next to nothing, and Bi's in Bi₂Se₃ by over half.", "The gradients are those of the magnetic state, whose order, uneven filling of the orbitals or slight distortion can give a site a gradient or an asymmetry that the structure's symmetry forbids. Where it makes a site's atoms differ, the largest is given. An NQR line leaves out the hyperfine field of that order, which would split it.", "The gradient at Ir depends on how its open d shell is filled, which spin–orbit coupling, left out here, can change. In our tests on four salts of Fe with nearly degenerate d orbitals, the splittings were mostly 1.6 to 3 times too large.", "The remaining notes are on the crystal's structure and ground state.", "The magnetic orders were compared without spin–orbit coupling, which is strong on Ir, and can change which is lowest.", "r²SCAN+U can choose the wrong magnetic order, or give one to a crystal that really has none.", "Where Cu is beyond divalent, the gap and the moments can be false: r²SCAN with a U gave both to LaCuO₃, whose films are paramagnetic metals (Wang et al., arXiv:2504.07369, 2025).", "With a U, an order of the d orbitals can distort a crystal far more than it really does."], "caution": "Some of these results are doubtful; see the notes after them.", "structure": {"cell": {"a": 5.013, "b": 5.122, "c": 5.355, "alpha": 63.68, "beta": 62.19, "gamma": 61.14}, "sites": [["Cu", "1a", 0, 0, 0], ["Cu", "1a", 0.4943, 0.5117, 0.4845], ["Ni", "1a", 0.6987, 0.7095, 0.8732], ["Ir", "1a", 0.1964, 0.2046, 0.3939], ["O", "1a", 0.0864, 0.8332, 0.6733], ["O", "1a", 0.3138, 0.572, 0.1966], ["O", "1a", 0.3931, 0.1034, 0.6814], ["O", "1a", 0.5822, 0.95, 0.1698], ["O", "1a", 0.7948, 0.4421, 0.6441], ["O", "1a", 0.9411, 0.3017, 0.1676]], "relaxed_in": "r²SCAN+U (U = 3 eV on Cu and 2.4 eV on Ni)", "starting_structure": "a calculated one from the Alexandria database"}, "values": {"sites": {"Cu1": {"Vzz_1e21_V_per_m2": -19.0, "asymmetry": 0.11, "isotope": "63Cu", "quadrupole_coupling_size_MHz": 101, "highest_NQR_line_MHz": 50.6}, "Cu2": {"Vzz_1e21_V_per_m2": 19.9, "asymmetry": 0.11, "isotope": "63Cu", "quadrupole_coupling_size_MHz": 106, "highest_NQR_line_MHz": 53.1}, "Ni": {"Vzz_1e21_V_per_m2": 2.73, "asymmetry": 0.14, "isotope": "61Ni", "quadrupole_coupling_size_MHz": 10.7, "highest_NQR_line_MHz": 5.36}, "Ir": {"Vzz_1e21_V_per_m2": 5.57, "asymmetry": 0.81, "Vzz_axis": "at 73° to its shortest bond (to O)", "isotope": "191Ir", "quadrupole_coupling_size_MHz": 110, "highest_NQR_line_MHz": 60.7}, "O1": {"Vzz_1e21_V_per_m2": 6.8, "asymmetry": 0.68, "isotope": "17O", "quadrupole_coupling_size_MHz": 4.21, "highest_NQR_line_MHz": 1.18}, "O2": {"Vzz_1e21_V_per_m2": 6.73, "asymmetry": 0.59, "isotope": "17O", "quadrupole_coupling_size_MHz": 4.17, "highest_NQR_line_MHz": 1.18}, "O3": {"Vzz_1e21_V_per_m2": 5.62, "asymmetry": 0.71, "isotope": "17O", "quadrupole_coupling_size_MHz": 3.48, "highest_NQR_line_MHz": 0.966}, "O4": {"Vzz_1e21_V_per_m2": -6.35, "asymmetry": 0.97, "isotope": "17O", "quadrupole_coupling_size_MHz": 3.93, "highest_NQR_line_MHz": 1.05}, "O5": {"Vzz_1e21_V_per_m2": -7.32, "asymmetry": 0.87, "isotope": "17O", "quadrupole_coupling_size_MHz": 4.53, "highest_NQR_line_MHz": 1.22}, "O6": {"Vzz_1e21_V_per_m2": -5.61, "asymmetry": 0.91, "isotope": "17O", "quadrupole_coupling_size_MHz": 3.47, "highest_NQR_line_MHz": 0.931}}}, "ground_state": {"method": "r²SCAN+U", "program": "our DFT code", "energy_above_hull_meV_per_atom": 104, "magnetic_order": "antiferromagnetic"}, "notes_on_the_results": {"notes": ["By Löwdin's projections in our DFT code, Ir's d orbitals hold 6.64 electrons, and dxy + dx²−y² − (dxz + dyz)/2 − dz² is +0.02, with z along the axis of Vzz. These counts move charge from anions to cations, so they compare only between sites with like neighbours, and to about 0.03 electron. A positive imbalance makes Vzz more positive, but uneven p orbitals, which aren't counted, often outweigh it.", "The gradient at Ir is less sure than the known error says.", "The gradient at Ni is less sure than the known error says. In our repeats of gradients over 0.3 × 10²¹ V/m² that passed our other checks, our DFT code's and VASP's sizes differed by over a quarter at 17 of 48 sites of Ni, against 4% of the sites of most other elements.", "Where the asymmetry is near 1, Vzz's sign and axis say little.", "The remaining notes are on the crystal's structure and ground state.", "The crystal's relaxation began in space group R3 with 10 atoms in the primitive cell, and didn't keep that symmetry.", "The electrons with a U may settle in several states, and this is the lowest that a search found in this cell.", "The crystal has moments on Ir, which has no U, and in our tests on such compounds so narrow a gap in r²SCAN+U was typically a seventh of HSE06's.", "We don't give the band gap with spin–orbit coupling, which is in doubt."]}, "run_times": {"this_property": ["Our DFT code, r²SCAN+U single point with electric field gradients (20 atoms, 500 k-points, spin-polarised): 3.6 min on 16 vCPUs (Intel Xeon).", "Our DFT code, r²SCAN+U single point (20 atoms, 500 k-points, spin-polarised): 4.2 min on 16 vCPUs (AMD EPYC).", "Together these used 2.1 vCPU-hours."]}}